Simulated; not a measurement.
{"fragment": "SiH3SiH2", "formula": "Si2H5", "covered_by": "PF3*, 2 in the cell, or 1.7 a nm²", "face": "NiSi₂(111)", "about": "Part of a network of reactions for the thermal atomic layer deposition of NiSi2 on itself. The slab was cut from the crystal at rev-vdW-DF2's lattice (a = 5.437 Å), and is 10.9 Å thick, with its lowest 50% of atoms held and Si outermost. In rev-vdW-DF2 it had the lowest surface energy of 18 endings of 9 low-index faces that aren't polar, each in its smallest cell, at chemical potentials midway between those of the film's equilibria with its two neighbouring solids. In rev-vdW-DF2's tests of this slab with Cl, CO and an adatom, a finer k-mesh than the energies' moved an energy of adsorption by up to 0.02 eV (2.5%), a wider cell (where the site was the same) by 0.009 eV (1.1%), and more held layers by 0.01 eV (1.2%), where the percentages are of those energies' mean size.", "method": "Plane-wave PAW DFT in our DFT code. rev-vdW-DF2 made the structures and vibrations, from starts that learned potentials proposed, and r²SCAN+rVV10, optB88-vdW and RPBE are single points on those structures. optB88-vdW is close kin to rev-vdW-DF2, so their agreement shows little. RPBE has no dispersion, so it binds large fragments too weakly, to the slab and to each other. A star marks what is adsorbed. Energies are electronic, with no zero-point energy unless they say so. PET-MAD ran with D3 dispersion. The slab is Ni36Si72, with its lowest 54 atoms held, in a cell of 1.15 nm² by 30 Å, with a dipole correction. Its k-mesh is 2×2 shifted for structures and 3×3 shifted for energies, which are extrapolated from a Gaussian smearing of 0.2 eV. Each energy had a search for lower electronic states. rev-vdW-DF2's also tested for a magnet, and the other methods have spin only where it found one. In a bond or a structure the slab's atoms are marked (s) and the layer's (l), and z is from the slab's highest atom under the layer alone. Atoms count as bonded within 1.22 times the sum of their covalent radii plus 0.1 Å, and hollows of different stacking aren't told apart. Wavenumbers are with the slab held still, so by the reduced mass the stretch of a bond to one of its atoms is too low, by up to about half where that atom is much the lighter. The layer is held still too, so the stretch of a heavy atom's bond to one of its light atoms can be several times too low. The layer's copies are spectators, and whatever the equation names is added to them. Every structure has that same count, which stay whole on the slab but are arranged anew, and its energy is taken against the layer alone, as its own search arranged it, which needn't be the lowest way. What is added can squeeze the spectators into the rest of a small cell, which can cost more than on a wide face at this coverage. Only a metal atom that is added, bare or in a complex, may bond to spectators, and not if one of its ligands is their like. Any other bond to one counts as another species, and so as another step. Whether such a layer would form, or last at a process's temperature, isn't tested here.", "the_layer_alone_in_rev-vdW-DF2": {"copies_by_their_bonds": {"P to 1 Si": 2}}, "known_errors": ["Against 9 binding energies of H, O and small molecules on Ru, Rh and Ir, derived from measurements, the mean absolute error was 0.33 eV (29% of the mean size) in rev-vdW-DF2, 0.49 (43%) in r²SCAN+rVV10, 0.33 (29%) in optB88-vdW and 0.29 (25%) in RPBE. In rev-vdW-DF2, all of them were too strong. RPBE's error is mostly that of NH₃ and two alkanes, which it binds too weakly or not at all. In rev-vdW-DF2, 7 differences between them of over 0.2 eV (0.61 on average) were 25% off, and 100% had the right sign. So rev-vdW-DF2 missed our pass mark (0.2 eV and 25%, with differences under 50% off and 85% right in sign). Trends between faces are barely tested. No measured case had a halogen, a precursor or a large ligand, or was on Mo or a compound.", "That check is of clean faces. Among spectators only two values were checked, water's binding among O on Ru and CO's barrier to burning among O on Rh (with 0.44 of a layer, against the measured 0.5), and the mean absolute error was 0.18 eV (20% of the mean size) in rev-vdW-DF2, 0.33 (37%) in r²SCAN+rVV10, 0.18 (21%) in optB88-vdW and 0.27 (30%) in RPBE. These are too few for a pass.", "A lower arrangement may exist. A fragment that is no step's reactant has seldom had such a start.", "Of 161 random states and tops on covered faces, a search twice as long from another seed found one lower by over 0.1 eV for 29 (18%), by 1.12 eV at most, and only a higher one for 25. It found one for 1 of the 2 that had none.", "In 14 random cases with no spin in the narrower cells, VASP's r²SCAN+rVV10 gave the saddles' heights over their two ends within 0.008 eV of this program's on average (1.0% of their mean size), and 0.04 eV at worst."], "search": "The learned potential PET-MAD relaxed 65 starts, and then 32 changes to the lowest. Some were set aside, as it broke up (11 starts). Another learned potential relaxed the lowest again. DFT relaxed 5 of the proposed structures.", "reaction": "2 SiH4(g) → SiH3SiH2* + 1.5 H2(g)", "its_energy_eV": {"covered": {"rev-vdW-DF2": -0.84, "r²SCAN+rVV10": -0.87, "optB88-vdW": -0.91, "RPBE": -0.24, "range": "0.67 eV, 94% of their mean size (0.07 eV without RPBE)", "signs": "agree"}, "clean": {"rev-vdW-DF2": -0.72, "r²SCAN+rVV10": -0.79, "optB88-vdW": -0.75, "RPBE": -0.15}}, "rise_from_the_clean_face_eV": {"rev-vdW-DF2": -0.12, "r²SCAN+rVV10": -0.08, "optB88-vdW": -0.16, "RPBE": -0.09, "range": "0.08 eV, 71% of their mean size (0.08 eV without RPBE)", "signs": "agree"}, "in_rev-vdW-DF2": {"bonded": "Si to 1 Si", "bonded_on_the_clean_face": "Si to 1 Si", "bonds_to_the_slab_Å": {"Si1–Si(s)": [2.35]}, "own_bonds_Å": {"Si1–H2": 1.5, "Si1–H3": 1.5, "Si1–Si4": 2.35, "Si4–H5": 1.5, "Si4–H6": 1.5, "Si4–H7": 1.5}, "bader_charge_e": 0.04, "bader_charges_e": {"Si1": 1.32, "H2": -0.64, "H3": -0.64, "Si4": 1.93, "H5": -0.64, "H6": -0.65, "H7": -0.65}, "work_function_eV": {"the_layer_alone": 4.33, "with_it": 4.4}, "wavenumbers_cm-1": "33 52 63 101 102 263 335 416 462 474 645 656 830 868 905 908 2089 2103 2129 2140 2141", "to_the_nearest_spectators_Å": ["H6–F(l) 3.32", "Si4–F(l) 4.18"], "structure_Å": "Si1 0.00 0.00 2.31; H2 1.28 -0.66 2.74; H3 0.06 1.45 2.71; Si4 -1.81 -1.03 3.41; H5 -1.62 -0.93 4.89; H6 -3.10 -0.38 3.04; H7 -1.89 -2.48 3.04; Si(s) -0.11 -0.08 -0.03; F(l) -4.67 2.55 3.04; F(l) -5.85 -2.01 2.96"}, "doubts": ["Some of these results are doubtful; see the notes after them."], "notes_on_the_results": {"doubts": ["In rev-vdW-DF2 1 of 5 starts of SiH3SiH2* didn't stay as they were. The lowest of those became SiH2SiH2* + H*, 0.67 eV below the given state, which may be short-lived."]}, "run_times": ["a search for a fragment's layers with the learned potential PET-MAD (144 atoms): 3,262 s on 16 vCPUs (AMD EPYC).", "anneals by molecular dynamics, and relaxations with a learned potential, and not DFT (116 atoms): 118 s on one shared H100.", "relaxations with a learned potential, and not DFT, 2 runs (116 to 123 atoms): 2 to 3 s each on one shared H100.", "rev-vdW-DF2 relaxation of a slab in our DFT code, 9 runs (116 to 123 atoms): 98 to 450 s each on 16 vCPUs (AMD EPYC, Intel Xeon).", "rev-vdW-DF2 single point on a slab in our DFT code, with a search for lower electronic states, 4 runs (116 to 123 atoms): 29 to 408 s each on 16 vCPUs (AMD EPYC).", "a search for a fragment's poses with the learned potential PET-MAD (115 atoms): 299 s on 16 vCPUs (AMD EPYC).", "a search for a fragment's poses among spectators with the learned potential PET-MAD (123 atoms): 453 s on 16 vCPUs (AMD EPYC).", "r²SCAN+rVV10 single point on a slab in our DFT code, with a search for lower electronic states, 2 runs (116 to 123 atoms): 179 to 354 s each on 16 vCPUs (AMD EPYC, Intel Xeon).", "optB88-vdW single point on a slab in our DFT code, with a search for lower electronic states, 2 runs (116 to 123 atoms): 109 to 224 s each on 16 vCPUs (Intel Xeon).", "RPBE single point on a slab in our DFT code, with a search for lower electronic states, 2 runs (116 to 123 atoms): 43 to 116 s each on 16 vCPUs (AMD EPYC, Intel Xeon).", "rev-vdW-DF2 force constants of an adsorbate by finite differences in our DFT code, 2 runs (123 atoms): 475 to 1,337 s each on 16 vCPUs (Intel Xeon)."]}